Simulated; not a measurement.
{"material": "amorphous La₅₃Ti₄₇ oxide", "family": "optical oxide films and glasses", "design": {"base": "Ti", "second": "La", "second_percent": 53, "third": null, "third_percent": 0, "fourth": null, "fourth_percent": 0}, "nominal_atomic_percent": {"La": 19.38, "O": 63.44, "Ti": 17.18}, "method": "The learned potential PET-MAD-S 1.6 cooled 6 melts of about 101 atoms (starting temperature 3600 to 4000 K) at 79 to 250 K/ps, with its pressure corrected to DFT's, to 45% of their starting temperature, and then to 300 K in a few ps. r²SCAN+rVV10 then relaxed each glass's atoms and volume at 0 K. Springs kept the hot anions from pairing. So fast a quench leaves more disorder than a real glass has, and the composition may really crystallise or unmix. VASP then calculated the cells in r²SCAN+rVV10 at one k-point, without spin. A cell counts as relaxed if no force is over 0.15 eV/Å. A learned potential proposes how the ions follow a strain or a field, and directions in which it slides are pinned. That can leave one cell's modulus a fifth too high. The moduli are Voigt's averages, an upper bound. Neighbours are counted within 1.32 times the cation's usual distance to its three nearest anions, and their means are over the cations. The mean bond length averages each kind of bond's median. The formation energy is from the elements' crystals and molecules, whose runs had their own cutoff and k-meshes, with no correction. The electrons' responses are plain r²SCAN's. The spectrum is of independent electrons on a finer mesh, with the empty bands raised by HSE06's shift. Tauc's line is fitted where α is 30,000 to 200,000 per cm, and no gap is given where it ends well below the cells' lowest transitions. The index is at 633 nm, from ε∞ in a finite field, with that spectrum's dispersion.", "check_against_measurements": {"summary": "Against measurements on dense films and bulk glasses of oxides and oxynitrides, this method's mean error, and its root-mean-square error in a change, were: density 1% low and 5% (45 cases); Young's modulus 18% low and 21% (29 cases); index 1% high and 3% (34 cases); dielectric constant κ 3% low and 37% (76 cases); Tauc gap 13% low and 23% (31 cases, and 1 with no value). Over amorphous materials of all sorts, they were 1% high and 2% for 50 bond lengths, and 1% high and 13% for 53 coordination numbers. No formation energy or thermal conductivity was compared.", "properties": {"density": {"bar": "met", "least_change_taken_as_resolved": "12%"}, "Young's modulus": {"bar": "missed, with an error in a change of 21% (23% among films), against a bar of 11% and 64% for predicting no change", "least_change_taken_as_resolved": "26%"}, "refractive index": {"bar": "missed, with an error in a change of 4.1% among films, against a bar of 3.5% and 19% for predicting no change", "least_change_taken_as_resolved": "7%"}, "dielectric constant κ": {"bar": "missed, with an error in a change of 37% (45% among films), against a bar of 15% and 90% for predicting no change", "least_change_taken_as_resolved": "57%"}, "Tauc gap": {"bar": "missed, with an error in a change of 23%, against a bar of 9% and 39% for predicting no change", "least_change_taken_as_resolved": "26%"}, "mean bond length": {"bar": "missed, with an error in a change of 2.7% among films, against a bar of 2% and 22% for predicting no change", "least_change_taken_as_resolved": "4%"}, "mean coordination number": {"bar": "missed, with an error in a change of 13% (15% among films), against a bar of 10% and 69% for predicting no change", "least_change_taken_as_resolved": "17%"}}}, "known_limit": "In the comparison with measurements, five of nine films with much La or Zr had a calculated κ of 1.6 to 1.8 times the measured one, though two of LaLuO₃ had a third too little. So a rise in κ that comes from adding either may not be real.", "density_g_per_cm3": {"mean": 5.315, "standard_error": 0.045, "cells": 6}, "youngs_modulus_gpa": {"mean": 95.377, "standard_error": 4.237, "cells": 6}, "refractive_index": {"mean": 2.146, "standard_error": 0.013, "cells": 4}, "static_dielectric_constant": {"mean": 23.56, "standard_error": 1.053, "cells": 4}, "tauc_gap_ev": {"mean": 4.588, "standard_error": 0.045, "cells": 4}, "mean_coordination": {"mean": 6.378, "standard_error": 0.081, "cells": 6}, "mean_bond_length_angstrom": {"mean": 2.273, "standard_error": 0.007, "cells": 6}, "formation_energy_ev_per_atom": {"mean": -3.608, "standard_error": 0.007, "cells": 6}, "reuss_lower_bound_on_youngs_modulus_gpa": 89.401, "neighbours": {"La": {"O": {"number": 7.449, "median_distance_angstrom": 2.496}}, "O": {"La": {"number": 2.283, "median_distance_angstrom": 2.496}, "Ti": {"number": 1.395, "median_distance_angstrom": 1.909}}, "Ti": {"O": {"number": 5.163, "median_distance_angstrom": 1.909}}}, "spectrum": {"note": "Near and below the gap it includes the defect states that so fast a quench leaves.", "photon_energy_ev": [3.6, 4.1, 4.6, 5.1, 5.6, 6.1, 6.6, 7.1, 7.6], "epsilon_2": [0.0, 0.0, 0.051, 0.703, 2.439, 3.885, 4.3, 4.848, 5.202]}, "notes_on_the_results": {"remarks": ["1 of the 6 melts showed Bragg peaks at first, and ended amorphous only when cooled again, faster.", "HSE06's highest filled and lowest empty levels at Γ, which may be a defect's, lie 4.50, 4.55, 4.25, 4.48 eV apart in the cells. It puts the six levels on each side of the gap 1.19 eV further apart, on average, than r²SCAN does.", "Tauc's line is fitted to the cells' mean r²SCAN spectrum of independent electrons, raised by that much, where α is 30,000 to 200,000 cm⁻¹. α first reaches 10,000 cm⁻¹ at 4.75 eV and 100,000 cm⁻¹ at 5.25 eV.", "The cells' own indices are 2.145, 2.142, 2.179, 2.118, and those cells' mean density is 5.326 g/cm³."]}, "run_times": ["melt and quench on the learned potential PET-MAD-S 1.6 (with VASP's single points, to correct its pressure), 5 runs (101 to 104 atoms): 7,228 to 13,974 s each on 4 vCPUs (AMD EPYC).", "r²SCAN+rVV10 relaxation in VASP, 6 runs (96 to 104 atoms): 548 to 1,633 s each on 16 vCPUs (AMD EPYC, Intel Xeon).", "r²SCAN response to a field in VASP, 4 runs (101 to 104 atoms): 1,892 to 3,239 s each on 16 vCPUs (AMD EPYC, Intel Xeon).", "r²SCAN+rVV10 force constants in VASP, 4 runs (101 to 104 atoms): 1,033 to 2,162 s each on 16 vCPUs (AMD EPYC, Intel Xeon).", "r²SCAN+rVV10 elastic constants in VASP, 6 runs (96 to 104 atoms): 1,352 to 4,797 s each on 16 vCPUs (AMD EPYC, Intel Xeon).", "HSE06 levels in VASP, 4 runs (101 to 104 atoms): 408 to 583 s each on 16 vCPUs (AMD EPYC).", "r²SCAN optical spectrum in VASP, 4 runs (101 to 104 atoms): 1,147 to 2,322 s each on 16 vCPUs (AMD EPYC).", "melt and quench on the learned potential PET-MAD-S 1.6 (96 atoms): 8,817 s on 4 vCPUs (AMD EPYC)."]}